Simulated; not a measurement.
{"series": "Core levels of compounds of Nb, as free molecules", "what_changes": "the ligands", "about": "These values are gathered from the members' own records, and the series may have further members that aren't given here. A pair of members is compared in the methods that have both. The methods disagree on it if two put it in opposite orders, each by more than any stated margin, and it's otherwise too close to tell if one is within that margin. Signs are counted likewise. A percentage is null where the mean size is within the margin. Agreement between methods doesn't show that they're right.", "quantities": [{"quantity": "Nb 3d5/2 binding energy from the vacuum level, in eV", "methods_and_checks": ["Plane-wave PAW DFT in VASP 6.6.1, as the difference of total energies with and without a core hole, corrected on a surface for the hole's periodic images. Each functional takes the same structure, which r²SCAN+rVV10 in our DFT code relaxed, mostly from a learned potential's proposal. Each element's binding energies are tied to one measured line, so the functionals' agreement on their size shows little, and it's their changes between members that test them. The runs have a frozen core, and on our test molecules r²SCAN's 2p shifts of Al, Si, P and S were on average 6 to 7% larger than all-electron PySCF's, by up to 0.6 eV, and some metals' were off by as large a share or more. A small shift whose initial- and final-state parts nearly cancel can be off by a larger one. A member with unlike atoms of an element gives the sort that its note names. Unless the quantity names an element, that atom can be of another element from one member to the next, as the one that binds comes first. Outside metals each face has its own zero, its vacuum level, so a change of binding energy between faces includes that of their potentials, and spectra wouldn't show it as it stands. Members can differ in their site and coverage, and their own records have the known errors."], "members": [{"member": "NbF5", "note": "3d5/2 of Nb bonded to 5 F; its sort is unchecked against measurements", "r²SCAN": 217.11, "HSE06": 217.36, "RPBE": 216.5, "PBEsol": 216.51}, {"member": "NbCl5", "note": "3d5/2 of Nb bonded to 5 Cl; its sort is unchecked against measurements", "r²SCAN": 214.71, "HSE06": 214.71, "RPBE": 214.17, "PBEsol": 214.13}, {"member": "Nb(OEt)5", "note": "3d5/2 of Nb bonded to 5 O; its sort is unchecked against measurements", "r²SCAN": 212.08, "HSE06": 212.22, "RPBE": 211.63, "PBEsol": 211.58}, {"member": "Nb(NMe2)5", "note": "3d5/2 of Nb bonded to 5 N; its sort is unchecked against measurements", "r²SCAN": 210.15, "HSE06": 210.14, "RPBE": 209.82, "PBEsol": 209.73}, {"member": "Nb(NtBu)(NEt2)3", "note": "3d5/2 of Nb bonded to 4 N; its sort is unchecked against measurements", "r²SCAN": 209.71, "HSE06": 209.61, "RPBE": 209.39, "PBEsol": 209.37}], "agreement": {"margin": 0.1, "all methods": {"on_each_member's_sign": {"agree": 5, "disagree": 0}, "on_each_pair's_order": {"agree": 10, "disagree": 0}}, "HSE06 against r²SCAN": {"on_each_member's_sign": {"agree": 5, "disagree": 0}, "on_each_pair's_order": {"agree": 10, "disagree": 0}, "mean_difference": 0.056, "mean_absolute_difference_as_percent_of_the_mean_size": 0.0, "mean_absolute_difference_in_changes_between_members_as_percent_of_their_mean_size": 4.4}, "RPBE against r²SCAN": {"on_each_member's_sign": {"agree": 5, "disagree": 0}, "on_each_pair's_order": {"agree": 10, "disagree": 0}, "mean_difference": -0.45, "mean_absolute_difference_as_percent_of_the_mean_size": 0.2, "mean_absolute_difference_in_changes_between_members_as_percent_of_their_mean_size": 4.1}, "PBEsol against r²SCAN": {"on_each_member's_sign": {"agree": 5, "disagree": 0}, "on_each_pair's_order": {"agree": 10, "disagree": 0}, "mean_difference": -0.488, "mean_absolute_difference_as_percent_of_the_mean_size": 0.2, "mean_absolute_difference_in_changes_between_members_as_percent_of_their_mean_size": 3.5}}}, {"quantity": "C 1s binding energy from the vacuum level, in eV", "methods_and_checks": ["Plane-wave PAW DFT in VASP 6.6.1, as the difference of total energies with and without a core hole, corrected on a surface for the hole's periodic images. Each functional takes the same structure, which r²SCAN+rVV10 in our DFT code relaxed, mostly from a learned potential's proposal. Each element's binding energies are tied to one measured line, so the functionals' agreement on their size shows little, and it's their changes between members that test them. The runs have a frozen core, and on our test molecules r²SCAN's 2p shifts of Al, Si, P and S were on average 6 to 7% larger than all-electron PySCF's, by up to 0.6 eV, and some metals' were off by as large a share or more. A small shift whose initial- and final-state parts nearly cancel can be off by a larger one. A member with unlike atoms of an element gives the sort that its note names. Unless the quantity names an element, that atom can be of another element from one member to the next, as the one that binds comes first. Outside metals each face has its own zero, its vacuum level, so a change of binding energy between faces includes that of their potentials, and spectra wouldn't show it as it stands. Members can differ in their site and coverage, and their own records have the known errors."], "members": [{"member": "Nb(OEt)5", "note": "1s of C bonded to 3 H and C; its sort is unchecked against measurements", "r²SCAN": 290.31, "HSE06": 290.33, "RPBE": 290.25, "PBEsol": 290.32}, {"member": "Nb(NMe2)5", "note": "1s of C bonded to 3 H and N; its sort is unchecked against measurements", "r²SCAN": 290.57, "HSE06": 290.59, "RPBE": 290.48, "PBEsol": 290.54}, {"member": "Nb(NtBu)(NEt2)3", "note": "1s of C bonded to 3 H and C; only 3 of the 9 such atoms; its sort is unchecked against measurements", "r²SCAN": 289.74, "HSE06": 289.77, "RPBE": 289.71, "PBEsol": 289.79}], "agreement": {"margin": 0.1, "all methods": {"on_each_member's_sign": {"agree": 3, "disagree": 0}, "on_each_pair's_order": {"agree": 3, "disagree": 0}}, "HSE06 against r²SCAN": {"on_each_member's_sign": {"agree": 3, "disagree": 0}, "on_each_pair's_order": {"agree": 3, "disagree": 0}, "mean_difference": 0.0233, "mean_absolute_difference_as_percent_of_the_mean_size": 0.0, "mean_absolute_difference_in_changes_between_members_as_percent_of_their_mean_size": 1.2}, "RPBE against r²SCAN": {"on_each_member's_sign": {"agree": 3, "disagree": 0}, "on_each_pair's_order": {"agree": 3, "disagree": 0}, "mean_difference": -0.06, "mean_absolute_difference_as_percent_of_the_mean_size": 0.0, "mean_absolute_difference_in_changes_between_members_as_percent_of_their_mean_size": 7.2}, "PBEsol against r²SCAN": {"on_each_member's_sign": {"agree": 3, "disagree": 0}, "on_each_pair's_order": {"agree": 3, "disagree": 0}, "mean_difference": 0.01, "mean_absolute_difference_as_percent_of_the_mean_size": 0.0, "mean_absolute_difference_in_changes_between_members_as_percent_of_their_mean_size": 9.6}}}, {"quantity": "N 1s binding energy from the vacuum level, in eV", "methods_and_checks": ["Plane-wave PAW DFT in VASP 6.6.1, as the difference of total energies with and without a core hole, corrected on a surface for the hole's periodic images. Each functional takes the same structure, which r²SCAN+rVV10 in our DFT code relaxed, mostly from a learned potential's proposal. Each element's binding energies are tied to one measured line, so the functionals' agreement on their size shows little, and it's their changes between members that test them. The runs have a frozen core, and on our test molecules r²SCAN's 2p shifts of Al, Si, P and S were on average 6 to 7% larger than all-electron PySCF's, by up to 0.6 eV, and some metals' were off by as large a share or more. A small shift whose initial- and final-state parts nearly cancel can be off by a larger one. A member with unlike atoms of an element gives the sort that its note names. Unless the quantity names an element, that atom can be of another element from one member to the next, as the one that binds comes first. Outside metals each face has its own zero, its vacuum level, so a change of binding energy between faces includes that of their potentials, and spectra wouldn't show it as it stands. Members can differ in their site and coverage, and their own records have the known errors."], "members": [{"member": "Nb(NMe2)5", "note": "1s of N bonded to 2 C and Nb; the mean of 4 at 402.63 and 1 at 403.12 in r²SCAN; its sort is unchecked against measurements", "r²SCAN": 402.73, "HSE06": 402.8, "RPBE": 402.68, "PBEsol": 402.9}, {"member": "Nb(NtBu)(NEt2)3", "note": "1s of N bonded to C and Nb; its sort is unchecked against measurements", "r²SCAN": 401.62, "HSE06": 401.72, "RPBE": 401.54, "PBEsol": 401.84}], "agreement": {"margin": 0.1, "all methods": {"on_each_member's_sign": {"agree": 2, "disagree": 0}, "on_each_pair's_order": {"agree": 1, "disagree": 0}}, "HSE06 against r²SCAN": {"on_each_member's_sign": {"agree": 2, "disagree": 0}, "on_each_pair's_order": {"agree": 1, "disagree": 0}, "mean_difference": 0.085, "mean_absolute_difference_as_percent_of_the_mean_size": 0.0, "mean_absolute_difference_in_changes_between_members_as_percent_of_their_mean_size": 2.7}, "RPBE against r²SCAN": {"on_each_member's_sign": {"agree": 2, "disagree": 0}, "on_each_pair's_order": {"agree": 1, "disagree": 0}, "mean_difference": -0.065, "mean_absolute_difference_as_percent_of_the_mean_size": 0.0, "mean_absolute_difference_in_changes_between_members_as_percent_of_their_mean_size": 2.7}, "PBEsol against r²SCAN": {"on_each_member's_sign": {"agree": 2, "disagree": 0}, "on_each_pair's_order": {"agree": 1, "disagree": 0}, "mean_difference": 0.195, "mean_absolute_difference_as_percent_of_the_mean_size": 0.0, "mean_absolute_difference_in_changes_between_members_as_percent_of_their_mean_size": 4.5}}}]}